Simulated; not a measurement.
{"formula": "Cs5Au2Br", "space_group": "Cmcm", "property": "electric field gradients and quadrupole couplings", "method": {"name": "r²SCAN", "program": "dft", "known_error": "In our tests on 74 crystals, 83 quadrupole couplings of various elements lay typically 10% from the measured ones, and within 25% four times in five, though small ones can be far off."}, "notes": ["The gradients are for atoms at rest. Vzz is the tensor's principal value of largest size. A coupling is the size of eQVzz/h, for the isotope's tabulated quadrupole moment Q (Stone, IAEA, INDC(NDS)-0833, 2021). A site's number counts its element's sites in the structure's order. The gradients are calculated with harder PAW data than usual, which can change the gradients at elements other than Au by about a tenth.", "Spin–orbit coupling is left out, which can move the gradients at and beside Au. In our tests it moved some heavy elements' by next to nothing, and Bi's in Bi₂Se₃ by over half."], "caution": "Some of these results are doubtful; see the notes after them.", "values": {"sites": {"Cs1": {"Vzz_1e21_V_per_m2": -4.54, "asymmetry": 0.98, "isotope": "133Cs", "quadrupole_coupling_size_MHz": 0.377, "highest_NQR_line_MHz": 0.072}, "Cs2": {"Vzz_1e21_V_per_m2": -2.55, "asymmetry": 0.58, "isotope": "133Cs", "quadrupole_coupling_size_MHz": 0.211, "highest_NQR_line_MHz": 0.044}, "Cs3": {"Vzz_1e21_V_per_m2": -6.19, "asymmetry": 0.01, "isotope": "133Cs", "quadrupole_coupling_size_MHz": 0.513, "highest_NQR_line_MHz": 0.11}, "Br": {"Vzz_1e21_V_per_m2": -1.03, "asymmetry": 0.15, "isotope": "79Br", "quadrupole_coupling_size_MHz": 7.71, "highest_NQR_line_MHz": 3.87}}}, "structure": {"cell": {"a": 7.224, "b": 16.8, "c": 17.29}, "sites": [["Cs", "4c", 0, 0.2493, 0.25], ["Cs", "8f", 0, 0.169, 0.5719], ["Cs", "8f", 0, 0.4519, 0.6198], ["Au", "8f", 0, 0.3411, 0.0573], ["Br", "4c", 0, 0.714, 0.25]], "relaxed_in": "r²SCAN", "starting_structure": "a calculated one from the Alexandria database"}, "ground_state": {"method": "r²SCAN", "program": "dft", "energy_above_hull_meV_per_atom": 54, "magnetic_order": "none"}, "notes_on_the_results": {"notes": ["Among the atoms of Au, Vzz lies along 2 different directions.", "By Löwdin's projections, Au's d orbitals hold 9.83 electrons, and dxy + dx²−y² − (dxz + dyz)/2 − dz² is 0.00, with z along the axis of Vzz. These counts move charge from anions to cations, so they compare only between sites with like neighbours, and to about 0.03 electron. A positive imbalance makes Vzz more positive, but uneven p orbitals, which aren't counted, often outweigh it.", "At Cs1, Cs2, Cs3 and Br, a coarser mesh of k-points may change the gradient by up to a quarter, or by 0.04 × 10²¹ V/m² where it is small.", "Where the asymmetry is near 1, Vzz's sign and axis say little."]}, "run_times": {"this_property": ["r²SCAN single point with electric field gradients, 2 runs (16 atoms, 800 eV cutoff): 2.2 min (80 k-points) and 3.5 min (180 k-points) on 16 vCPUs (Intel Xeon).", "r²SCAN single point (16 atoms, 80 k-points): 55 s on 16 vCPUs (Intel Xeon).", "Together these used 1.8 vCPU-hours."]}}